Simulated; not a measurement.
{"formula": "C8H15ClN4O3", "space_group": "P-1", "property": "spin–orbit splittings at the band edges", "method": {"name": "r²SCAN with spin–orbit coupling", "program": "dft", "known_error": "In our tests on 11 semiconductors with no atom heavier than tellurium, r²SCAN's split-off energies were typically 5% under the measured ones (in Carrier and Wei, arXiv:cond-mat/0403409), while its gaps are usually too narrow, and its spin splittings have had only one test against measurement (Sakano et al., arXiv:1205.3005)."}, "notes": ["The bands, and so the gap, were made self-consistent with spin–orbit coupling, with no atom moved.", "The crystal has an inversion, which with time reversal keeps every level twofold, so no band's spins are split.", "Coordinates of k are in the reciprocal axes of the conventional cell.", "The remaining notes are on the crystal's structure and ground state.", "In a crystal of molecules, the gap in r²SCAN+rVV10 was typically 35 to 45% narrower than by G₀W₀ in our tests."], "structure": {"cell": {"a": 6.334, "b": 8.875, "c": 11.027, "alpha": 114.14, "beta": 93.74, "gamma": 100.01}, "sites": [["C", "2i", 0.1387, 0.2047, 0.477], ["C", "2i", 0.2069, 0.3924, 0.555], ["C", "2i", 0.2108, 0.3824, 0.7784], ["C", "2i", 0.2301, 0.4747, 0.7024], ["C", "2i", 0.2731, 0.6517, 0.7731], ["C", "2i", 0.2738, 0.63, 0.9819], ["C", "2i", 0.2729, 0.5438, 0.3061], ["C", "2i", 0.2951, 0.7285, 0.9117], ["H", "2i", -0.0012, 0.1719, 0.4001], ["H", "2i", 0.0924, 0.1409, 0.5399], ["H", "2i", 0.0739, 0.0039, 0.1305], ["H", "2i", 0.1829, 0.2461, 0.7371], ["H", "2i", 0.2005, 0.1564, 0.0214], ["H", "2i", 0.2017, 0.3066, 0.3015], ["H", "2i", 0.2165, 0.3852, 0.9632], ["H", "2i", 0.2692, 0.1527, 0.4256], ["H", "2i", 0.2625, 0.1061, 0.8753], ["H", "2i", 0.2901, 0.7284, 0.7177], ["H", "2i", 0.2894, 0.6776, 0.09], ["H", "2i", 0.3186, 0.0623, 0.1948], ["H", "2i", 0.3272, 0.8649, 0.9664], ["H", "2i", 0.338, 0.7499, 0.4898], ["H", "2i", 0.376, 0.7931, 0.3512], ["O", "2i", 0.159, 0.1561, 0.9338], ["O", "2i", 0.2016, 0.0985, 0.1584], ["O", "2i", 0.2615, 0.4855, 0.1826], ["N", "2i", 0.2315, 0.4333, 0.3657], ["N", "2i", 0.2328, 0.4616, 0.9129], ["N", "2i", 0.2483, 0.4954, 0.4997], ["N", "2i", 0.3185, 0.7096, 0.3889], ["Cl", "2i", 0.4406, 0.0145, 0.7155]], "relaxed_in": "r²SCAN+rVV10", "starting_structure": "a measured one from the Crystallography Open Database"}, "values": {"r²SCAN_gap_without_the_coupling_eV": 2.49, "r²SCAN_gap_with_the_coupling_eV": 2.49, "valence_top_at": "zone-boundary point k = (0.5, −0.5, 0.5)", "conduction_bottom_at": "Γ", "valence_spin_splitting_meV": 0, "valence_spin_splitting_coefficient_α_eV_Å": 0, "conduction_spin_splitting_meV": 0, "conduction_spin_splitting_coefficient_α_eV_Å": 0}, "ground_state": {"method": "r²SCAN+rVV10", "program": "dft", "energy_above_hull_meV_per_atom": 162, "magnetic_order": "none"}, "notes_on_the_results": {"notes": ["Without the coupling, neither edge is a threefold level that lies clear of the other bands, so no split-off energy is given.", "The remaining notes are on the crystal's structure and ground state.", "Its volume ends 7% smaller than in the measured structure from which it began. The calculation leaves out thermal and zero-point expansion."]}, "run_times": {"this_property": ["r²SCAN single point, 2 runs (62 atoms): 12 s (24 k-points) and 27 s (72 k-points) on 16 vCPUs (Intel Xeon).", "r²SCAN single point with band energies, 2 runs (62 atoms, 24 k-points): 22 s (bands at 44 k-points) and 45 s (bands at 110 k-points) on 16 vCPUs (Intel Xeon).", "r²SCAN+SOC single point with band energies (62 atoms, 24 k-points, with a search for the band edges over many further k-points): 30 s on 16 vCPUs (Intel Xeon).", "Together these used 36 vCPU-minutes."]}}